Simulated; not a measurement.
{"material": "amorphous Ge₂₉As₁₂Te₅₉", "nominal_atomic_percent": {"As": 12.0, "Ge": 29.0, "Te": 59.0}, "how_its_cells_were_made": "A learned potential (a NEP) cooled 6 melts of about 100 atoms (starting temperature 1200 K) at 0.7 K/ps, under 0.3 GPa, and another, PET-MAD, annealed them. VASP, in r²SCAN+rVV10 without spin, then relaxed each glass's atoms and volume at 0 K. The melts were cooled under a load, which was chosen to bring six trial glasses near their measured densities. So fast a quench leaves more disorder than a real glass has, and the composition may really crystallise or unmix.", "cells": 6, "density": {"method": "The volume that VASP's r²SCAN+rVV10 gave after the learned potential's quench.", "known_error": "It was about 4% under the measured density in 32 chalcogenide glasses and films.", "g_per_cm3": 5.36}, "thermal_conductivity": {"method": "Calculated by the harmonic theory of Allen and Feldman, in r²SCAN+rVV10 without spin, by our plane-wave PAW DFT code. That relaxed each cell's atoms again at its volume, to 0.003 eV/Å, and found its force constants by perturbation theory, at 300 eV and Γ. They were interpolated to 4×4×4 wavevectors, with the long-ranged forces of the Born charges. Those forces are left out in cells 1, 4, 5 and 6, and the levels there are smeared by 0.05 eV. A mode's diffusivity sums its couplings to the others by the heat flux, and we gave that sum's delta function a Gaussian's standard deviation of 0.3 to 0.31 meV, which is four spacings of the lower half of the modes. The modes have Bose–Einstein statistics, and the structure is frozen at every temperature. Anharmonicity, the long free paths of sound waves, any electrons' heat and a film's interfaces are left out.", "known_error": "It usually reads low, and it failed its check on changes. For about 35 chalcogenide glasses and films at room temperature, it gave a median of about 0.75 of the measured value, and 0.6 to 1.15 for eight in ten. Most bulk selenides read about 0.7, as did Ge₂Sb₂Te₅, the best-measured film, while one laboratory's films and two Te-rich glasses mostly read high. It followed the changes among bulk Ge–Ga–Se glasses, but among like tellurides it did worse than assuming none. Other temperatures are unchecked, and many such glasses soften or crystallise below 600 K.", "numerical_tests": "In tests on about ten chalcogenide cells, another k-point moved the value at 300 K by up to 4%, and the recommended 500 eV by about 1% at most. Leaving out the Born charges' forces lowered it by 2 to 6%. VASP's force constants, with our own sum, gave 7% more in one cell. Twice the atoms moved GeSe₂'s by −1 ± 3%.", "cautions": ["Some of these results are doubtful; see the notes after them."], "at_300_k_w_per_m_k": 0.134, "its_standard_error_over_the_cells": 0.002, "by_cell_at_300_k_w_per_m_k": {"1": 0.128, "2": 0.133, "3": 0.13, "4": 0.134, "5": 0.141, "6": 0.142}, "thermal_diffusivity_at_300_k_mm2_per_s": 0.11, "by_temperature_w_per_m_k": {"100 K": 0.126, "150 K": 0.131, "200 K": 0.133, "250 K": 0.134, "300 K": 0.134, "400 K": 0.135, "500 K": 0.135, "600 K": 0.135}, "notes_on_the_results": {"cautions": ["In cell 1, some interpolated modes away from Γ are imaginary, and are left out.", "Cell 5: Its response to a field was very uneven, or off by over 10% by the program's estimate, so it was run again without the field."]}}, "minimum_thermal_conductivity": {"method": "Cahill and Pohl's formula, for comparison, with the speeds of sound from Voigt's averages of VASP's r²SCAN+rVV10 elastic constants. For those a learned potential proposed how the ions follow a strain.", "known_error": "It reads high. For about 35 chalcogenides, the value at 300 K was a median 1.3 times the measured one, and 1.1 to 2.1 for eight in ten. Such cells' Young's moduli average about 14% under the measured ones, so the speeds are probably a little low.", "longitudinal_and_transverse_speeds_km_per_s": [2.34, 1.28], "at_300_k_w_per_m_k": 0.26, "at_high_temperature_w_per_m_k": 0.27}, "thermodynamics": {"method": "Our harmonic sums over the same r²SCAN+rVV10 modes of our DFT code, at constant volume.", "known_error": "They weren't checked against measurements. They leave out anharmonicity, expansion, the glass transition and the configurational entropy.", "heat_capacity_j_per_g_k": {"100 K": 0.184, "150 K": 0.209, "200 K": 0.22, "250 K": 0.226, "300 K": 0.229, "400 K": 0.232, "500 K": 0.234, "600 K": 0.235}, "vibrational_entropy_at_300_k_j_per_k_and_mole_of_atoms": 46.0, "zero_point_energy_mev_per_atom": 21.3}, "vibrations": {"method": "Our sums over the same harmonic r²SCAN+rVV10 modes and Allen–Feldman diffusivities of our DFT code, with the cells pooled. A participation ratio is 1 where all atoms share a mode's energy equally.", "known_error": "They weren't checked against measurements. In four cells of various glasses, VASP's wavenumbers agreed within about 5 cm⁻¹ (root mean square). So small a cell describes the lowest band poorly, and overstates a localised mode's participation ratio.", "columns": ["per cent of the modes", "their mean diffusivity in mm²/s", "per cent of the conductivity at 300 K", "their mean participation ratio at Γ", "per cent of the infrared intensity at Γ, by the Born charges of cells 2 and 3"], "by_wavenumber_per_cm": {"0 to 20": [2.8, 0.49, 12.8, 0.35, 0.6], "20 to 40": [10.7, 0.273, 27.5, 0.43, 3.8], "40 to 60": [14.8, 0.186, 25.9, 0.46, 7.8], "60 to 80": [15.0, 0.134, 18.8, 0.44, 8.3], "80 to 100": [10.1, 0.077, 7.3, 0.34, 8.0], "100 to 120": [4.6, 0.029, 1.3, 0.15, 10.9], "120 to 140": [6.2, 0.026, 1.5, 0.16, 9.0], "140 to 160": [5.6, 0.02, 1.0, 0.12, 12.2], "160 to 180": [5.9, 0.017, 0.9, 0.11, 9.6], "180 to 200": [7.1, 0.016, 1.0, 0.1, 10.2], "200 to 220": [7.4, 0.019, 1.2, 0.12, 9.7], "220 to 240": [6.2, 0.014, 0.8, 0.08, 6.9], "240 to 260": [2.8, 0.005, 0.1, 0.04, 2.5], "260 to 280": [0.6, 0.001, 0.0, 0.03, 0.4]}}, "run_times": ["r²SCAN+rVV10 relaxation, perturbation theory and Allen–Feldman sums in our DFT code, 4 runs (100 atoms): 2,484 to 2,917 s each on 16 vCPUs (AMD EPYC).", "r²SCAN+rVV10 relaxation, perturbation theory with a field and Allen–Feldman sums in our DFT code, 3 runs (100 atoms): 2,467 to 2,973 s each on 16 vCPUs (AMD EPYC)."]}